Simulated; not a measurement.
{"formula": "Ba2ZnGa4Ge3", "space_group": "P-4m2", "property": "plasma frequency and Fermi velocity", "method": {"name": "r²SCAN", "program": "The DFT code and BoltzTraP2 26.3.1", "known_error": "In our tests on 28 metals, its plasma frequencies missed the measured ones by 13% in the median and were mostly too high, most of all in the magnets Fe and FeSn, at 1.7 and 2.6 times the measured."}, "notes": ["BoltzTraP2 interpolated the bands from 228 irreducible k-points. The sums over the Fermi surface are at 300 K, without spin–orbit coupling. The plasma frequency is Drude's, unscreened. All electrons are taken to have one mean free path λ, which isn't calculated. Correlations that make electrons heavier are left out."], "values": {"plasma_frequency_eV": 4.7, "rms_fermi_velocity_1e5_m_per_s": 8.54, "resistivity_times_mean_free_path_1e-16_ohm_m2": 20.8, "lowest_plasma_frequency_eV": 1.26, "highest_plasma_frequency_eV": 5.69, "resistivity_times_mean_free_path_along_best_axis_1e-16_ohm_m2": 14.4, "resistivity_times_mean_free_path_along_worst_axis_1e-16_ohm_m2": 198}, "structure": {"cell": {"a": 4.701, "c": 10.235}, "sites": [["Ba", "2g", 0, 0.5, 0.245], ["Zn", "1a", 0, 0, 0], ["Ga", "1c", 0.5, 0.5, 0.5], ["Ga", "1d", 0, 0, 0.5], ["Ga", "2g", 0, 0.5, 0.8789], ["Ge", "1b", 0.5, 0.5, 0], ["Ge", "2g", 0, 0.5, 0.6239]], "relaxed_in": "r²SCAN", "starting_structure": "a calculated one from the Alexandria database"}, "ground_state": {"method": "r²SCAN", "program": "dft", "energy_above_hull_meV_per_atom": 70, "magnetic_order": "none"}, "notes_on_the_results": {"notes": ["The plasma frequency is 5.69 eV in the ab plane and 1.26 along c, with a root mean square of 4.70. On their own k-mesh, these sums have 0.26 states per eV and atom at the Fermi level.", "The resistivity times λ is 14.4 × 10⁻¹⁶ Ω m² in the ab plane and 198 along c, with a harmonic mean of 20.8."]}, "run_times": {"this_property": ["r²SCAN single point with band energies (10 atoms, 196 k-points, bands at 40 k-points): 26 s on 4 vCPUs (AMD EPYC).", "r²SCAN single point with band energies, 4 runs (10 atoms, 196 k-points): from 14 s (bands at 105 k-points) to 25 s (bands at 320 k-points) on 16 vCPUs (AMD EPYC), summing to 76 s.", "BoltzTraP2, band interpolation and Boltzmann transport, 3 runs (10 atoms): from 3 s (3 bands, 40 irreducible k-points) to 5 s (3 bands, 228 irreducible k-points) on 4 vCPUs (AMD EPYC), summing to 11 s.", "Together these used 23 vCPU-minutes."]}}